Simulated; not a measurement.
{"property": "migration barrier of a dopant or an impurity", "host": "CaF2", "host_structure": "fluorite-type", "guest": "As", "defect": "interstitial As", "charge": 3, "unpaired_electrons": 0, "choice_of_charge": "A rough first look in r²SCAN tried the charges +5, +3, +1 and −1. This one was taken as the lowest of those over part of the gap. It needn't be the stable one at a given Fermi level.", "definition": "The highest point of the lowest path that was found on which the guest can travel without end in at least one direction, counted from the defect's lowest form (a form is a relaxed local minimum), at a fixed charge and spin. As for diffusion in equilibrium, the path needn't pass through that form, though a guest that starts there has to get out of it first. The guest may take a host atom's site while that atom stays beside it (within 3.3 Å for the lowest form, unless the path has a lower one, and about 4.7 Å on the way, or 0.3 Å more in the larger cell). It leaves out the energy to form the defect, and any trapping at others.", "method": "Plane-wave PAW DFT in our DFT code, on the host's r²SCAN lattice, with the supercell fixed and all atoms free. Forms were relaxed from many starts and joined by climbing-image elastic bands, in r²SCAN at 420 eV, in 81 sites with one mean-value k-point. The search then went on from its low forms and hops in 324 sites with the Γ point. In all it took 205 relaxations and 180 bands in r²SCAN. r²SCAN's barrier is from single points on the deciding structures, at 520 eV with one mean-value k-point. HSE06's adds to each of those the change from r²SCAN to HSE06 in the 81-site cell, where both relaxed the forms and the bands. HSE06 had no search of its own. The barrier has no spin polarisation. Single points at 420 eV, with the searches' k-points, then tested the lowest form and the highest saddle against r²SCAN's triplet and, if that lay under 2.5 eV above, against a start with opposite spins. Warnings about magnetism can come from those. A charged cell has a uniform background, and no correction, which would nearly cancel in a barrier. There is no zero-point, thermal, spin–orbit or added dispersion term.", "known_errors": "Against measured barriers of interstitials, r²SCAN missed 13 in covalent semiconductors, mostly silicon, by 0.11 eV on average (at worst 0.75 too low); 5 of H, Li and He in TiO₂, SnO₂ and In₂O₃ by 0.42 eV on average (at worst 1.15 too low); and 10 loosely measured ones, most in nitrides, by 0.43 eV on average (at worst 1.15 too low). HSE06 did about as well. None was of a halogen or in HfO₂, ZrO₂ or Al₂O₃, and a measured barrier can include trapping or be along a harder direction. The search can miss a lower form or path. A second one, with other random starts and twice the effort, moved 3 of 97 barriers by over 0.1 eV. VASP, on the same structures, came within 0.02 eV of 18 r²SCAN barriers of closed-shell defects in hosts with a gap, on average, and 0.11 at worst.", "doubts": ["Some of these results are doubtful; see the notes after them."], "migration_barrier_eV": {"r2SCAN": 2.5, "HSE06": 2.4}, "r2SCAN_barrier_is_for_travel": "in all three dimensions", "directions": {"about": "These are r²SCAN's as relaxed, and those by extent count from form A. Directions and planes are in the conventional cell, and stand for their equivalents, which together may span more dimensions than one path does. All but the lowest had a lighter search, and so are upper bounds.", "r2SCAN_barriers_by_extent_of_travel_eV": {"in all three dimensions": 2.5}, "if_it_never_rests_on_a_host_site": {"r2SCAN_barrier_eV": 2.11, "from_a_form_whose_r2SCAN_energy_is_eV": 0.48, "which_is": "As 0.8 Å from a site of Ca, with a displaced Ca atom 3.3 Å from it. Nearest to the guest are 4 F at 1.76 to 1.98 Å."}}, "path": {"about": "Structures and energies here are r²SCAN's as relaxed, before the final single points, and energies count from form A. A letter stands for all of a form's copies by symmetry, and a hop may be taken either way. Up to five of the lowest forms are listed, with those on the path. Other atoms than those named may lie well off their sites.", "forms": {"A": {"r2SCAN_energy_eV": 0.0, "is": "As 0.5 Å from a site of Ca, with a displaced Ca atom 3.0 Å from it. Nearest to the guest are 4 F at 1.88 Å."}, "B": {"r2SCAN_energy_eV": 0.48, "is": "As 0.8 Å from a site of Ca, with a displaced Ca atom 3.3 Å from it. Nearest to the guest are 4 F at 1.76 to 1.98 Å."}, "C": {"r2SCAN_energy_eV": 0.63, "is": "As 0.9 Å from a site of Ca, with a displaced Ca atom 3.3 Å from it. Nearest to the guest are 5 F at 1.80 to 2.02 Å."}, "D": {"r2SCAN_energy_eV": 0.67, "is": "As between the sites, with a displaced Ca atom 4.0 Å from it. Nearest to the guest are 5 F at 1.72 to 2.01 Å."}, "E": {"r2SCAN_energy_eV": 0.9, "is": "As between the sites. Nearest to the guest are 4 F at 1.96 Å and 4 F at 2.43 to 2.44 Å."}, "F": {"r2SCAN_energy_eV": 1.7, "is": "As between the sites, with a displaced F atom 1.7 Å from it, and a host atom on another element's site. Nearest to the guest are 5 F at 1.72 to 2.10 Å."}}, "hops": [{"hop": 1, "between": ["A", "D"], "largest_moves": "Ca by 3.5 Å, F by 1.9 Å, F by 1.9 Å and As by 1.6 Å", "r2SCAN_energies_along_it_eV": [0.0, 1.68, 1.66, 2.29, 2.41, 2.5, 2.23, 1.76, 1.12, 0.67], "is_the_highest": true}, {"hop": 2, "between": ["C", "A"], "largest_moves": "F by 2.2 Å", "r2SCAN_energies_along_it_eV": [0.63, 0.73, 1.03, 0.7, 0.38, 0.08, 0.0]}, {"hop": 3, "between": ["E", "C"], "largest_moves": "Ca by 2.1 Å, F by 2.0 Å and As by 1.9 Å", "r2SCAN_energies_along_it_eV": [0.9, 0.9, 1.06, 1.38, 1.37, 1.45, 1.87, 1.34, 0.82, 0.63]}], "a_sequence_of_hops_that_repeats": [1, 1, 2, 3, 3, 2], "at_the_highest_saddle": "Nearest to the guest are 5 F at 1.80 to 2.09 Å."}, "r2SCAN_as_relaxed_by_sites_in_the_supercell_eV": {"81": 2.87, "324": 2.5}, "structures": {"about": "The cells are the host's r²SCAN ones. The atoms are those within 4.5 Å of the guest, in Å from it, as r²SCAN relaxed them. The saddle needn't lie beside the lowest form.", "space_group": "Fm-3m (225)", "conventional_cell_ang": [[5.439, 0.0, 0.0], [0.0, 5.439, 0.0], [0.0, 0.0, 5.439]], "supercell_ang": [[0.0, 0.0, 16.316], [16.316, 0.0, 0.0], [0.0, 16.316, 0.0]], "lowest_form": ["As 0.00 0.00 0.00", "F -1.19 0.84 1.19", "F 1.19 0.84 -1.19", "F -1.19 0.83 -1.19", "F 1.19 0.83 1.19", "F 1.39 -1.93 -1.39", "F -1.40 -1.93 1.40", "F -1.40 -1.94 -1.39", "F 1.40 -1.94 1.40", "Ca 0.00 -3.03 0.00", "Ca 0.00 2.35 2.84", "Ca 0.00 2.35 -2.84", "Ca 2.84 2.35 0.00", "Ca -2.85 2.35 0.00", "Ca 2.79 -0.55 2.79", "Ca -2.79 -0.55 -2.79", "Ca 2.79 -0.55 -2.79", "Ca -2.79 -0.55 2.79", "F 1.37 3.52 1.37", "F -1.37 3.52 -1.37", "F 1.37 3.52 -1.37", "F -1.37 3.52 1.37", "F 1.37 0.87 -3.97", "F -1.37 0.87 3.97", "F 3.97 0.87 -1.37", "F -3.97 0.87 1.37", "F 3.97 0.87 1.37", "F -1.37 0.87 -3.98", "F -3.98 0.87 -1.37", "F 1.37 0.87 3.98", "Ca 3.00 -3.24 0.00", "Ca 0.00 -3.24 -3.00", "Ca -3.00 -3.24 0.00", "Ca 0.00 -3.24 3.00"], "highest_saddle": ["As 0.00 0.00 0.00", "F -0.89 1.26 0.93", "F 0.22 1.33 -1.30", "F 1.41 0.66 1.20", "F -0.71 -1.06 1.63", "F -1.85 0.10 -0.97", "F -0.79 -2.28 -1.00", "F 2.34 0.24 -1.27", "Ca -2.48 -1.52 0.43", "Ca 0.74 2.82 0.37", "Ca 0.88 -0.94 -2.71", "F 2.01 -2.29 -1.16", "F 1.94 -2.08 1.62", "Ca 0.80 -0.92 3.26", "Ca 3.52 -0.93 0.20", "Ca 0.76 -3.63 0.16", "Ca -1.94 1.97 -2.48", "F -3.44 0.29 1.50", "F -0.76 3.56 -1.06", "F -0.63 0.48 -3.75", "F -0.70 3.57 1.83", "F 2.19 3.37 -1.10", "Ca -2.08 1.97 3.09", "F -1.06 -3.85 1.39", "F -0.64 0.54 4.22", "F 2.21 3.37 1.82", "F -0.63 -2.26 -3.78", "F 2.11 0.51 -3.91", "F -3.64 -2.35 -1.14"]}, "notes_on_the_results": {"doubts": ["3 of the search's elastic bands or relaxations gave no result, which could hide a lower path.", "r²SCAN's barrier changed by -0.37 eV from the smaller supercell to the larger, so it may not be converged in the cell's size.", "The lowest form's or the saddle's largest moves, in the smaller cell and then in HSE06, add up to over 0.8 Å, so HSE06's value is less sure."]}, "warnings_in_any_run_including_those_set_aside": {"cutoff_below_recommended": "The cutoff of 420 eV is below the recommended 500 eV.", "neb_end_point": "The first end point is at least 0.241 eV higher than another geometry on the same side of the energy maximum, so the barrier from this end point is underestimated."}, "run_times": ["a first look at one charge, with several r²SCAN relaxations side by side, in our DFT code (82 atoms): 175 s on 16 vCPUs (AMD EPYC).", "a stretch of the search, which is many r²SCAN relaxations and elastic bands, in our DFT code, 9 runs (82 to 325 atoms): 1,896 to 7,588 s each on 16 vCPUs (AMD EPYC, Intel Xeon).", "r²SCAN single point, in our DFT code, 2 runs (82 atoms): 17 to 22 s each on 16 vCPUs (AMD EPYC).", "r²SCAN single point, at the higher cutoff and on the finer mesh, in our DFT code, 5 runs (325 atoms): 137 to 185 s each on 16 vCPUs (AMD EPYC).", "relaxations in r²SCAN and then in HSE06, in our DFT code (82 atoms): 144 s on 16 vCPUs (AMD EPYC).", "elastic bands in r²SCAN and then in HSE06, with their ends' relaxations, in our DFT code, 4 runs (82 atoms): 338 to 680 s each on 16 vCPUs (AMD EPYC, Intel Xeon).", "HSE06 single point, in our DFT code (82 atoms): 45 s on 16 vCPUs (AMD EPYC).", "r²SCAN single points that test a closed shell against spin-polarised states, in our DFT code, 3 runs (82 to 325 atoms): 49 to 451 s each on 16 vCPUs (AMD EPYC)."]}